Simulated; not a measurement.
{"formula": "FeCo5", "space_group": "C2/m", "property": "electric field gradients and quadrupole couplings", "method": {"name": "r²SCAN", "program": "dft", "known_error": "In our tests on 74 crystals, none a known magnet or with a U, 83 quadrupole couplings lay typically 10% from the measured ones, but small ones can be far off, and in four salts with nearly degenerate d orbitals Fe's Mössbauer splittings were mostly 1.6 to 3 times too large."}, "notes": ["The gradients are for atoms at rest. Vzz is the tensor's principal value of largest size. A coupling is the size of eQVzz/h, for the isotope's tabulated quadrupole moment Q (Stone, IAEA, INDC(NDS)-0833, 2021). A site's number counts its element's sites in the structure's order.", "The gradients are those of the magnetic state, whose order, uneven filling of the orbitals or slight distortion can give a site a gradient or an asymmetry that the structure's symmetry forbids. Where it makes a site's atoms differ, the largest is given. An NQR line leaves out the hyperfine field of that order, which would split it.", "The remaining notes are on the crystal's structure and ground state.", "r²SCAN puts the magnetic metals Cr, Fe and Co too low in energy beside many of their compounds, so one that has been made can seem unstable, most of all where that element is among its competing phases.", "r²SCAN can give a metal moments that are too large, or that the real one lacks, and can choose the wrong order."], "caution": "Some of these results are doubtful; see the notes after them.", "values": {"sites": {"Fe": {"Vzz_1e21_V_per_m2": 1.01, "asymmetry": 0.15}, "Co1": {"Vzz_1e21_V_per_m2": -1.6, "asymmetry": 0.45, "Vzz_axis": "at 90° to its shortest bond (to Co)", "isotope": "59Co", "quadrupole_coupling_size_MHz": 16.3, "highest_NQR_line_MHz": 3.41}, "Co2": {"Vzz_1e21_V_per_m2": 0.86, "asymmetry": 0.67, "Vzz_axis": "at 32° to its shortest bond (to Co)", "isotope": "59Co", "quadrupole_coupling_size_MHz": 8.72, "highest_NQR_line_MHz": 1.78}, "Co3": {"Vzz_1e21_V_per_m2": -1.2, "asymmetry": 0.24, "Vzz_axis": "along c", "isotope": "59Co", "quadrupole_coupling_size_MHz": 12.2, "highest_NQR_line_MHz": 2.61}}}, "structure": {"cell": {"a": 4.32, "b": 7.504, "c": 4.314, "beta": 109.56}, "sites": [["Fe", "2a", 0, 0, 0], ["Co", "2d", 0, 0.5, 0.5], ["Co", "4g", 0, 0.3337, 0], ["Co", "4h", 0, 0.169, 0.5]], "relaxed_in": "r²SCAN", "starting_structure": "a calculated one from the Alexandria database"}, "ground_state": {"method": "r²SCAN", "program": "dft", "energy_above_hull_meV_per_atom": 71, "magnetic_order": "ferromagnetic"}, "notes_on_the_results": {"notes": ["By Löwdin's projections, Co1's d orbitals hold 7.77 electrons, and dxy + dx²−y² − (dxz + dyz)/2 − dz² is −0.06, with z along the axis of Vzz; Co2's d orbitals hold 7.76 electrons, and dxy + dx²−y² − (dxz + dyz)/2 − dz² is +0.03, with z along the axis of Vzz; Co3's d orbitals hold 7.77 electrons, and dxy + dx²−y² − (dxz + dyz)/2 − dz² is −0.04, with z along the axis of Vzz. These counts move charge from anions to cations, so they compare only between sites with like neighbours, and to about 0.03 electron. A positive imbalance makes Vzz more positive, but uneven p orbitals, which aren't counted, often outweigh it.", "At Fe, a coarser mesh of k-points may change the gradient by up to a quarter, or by 0.04 × 10²¹ V/m² where it is small.", "The remaining notes are on the crystal's structure and ground state.", "Another structure of this formula, one from Alexandria in space group Cmmm, lies 12 meV per atom below the crystal."]}, "run_times": {"this_property": ["r²SCAN single point with electric field gradients, 2 runs (6 atoms, spin-polarised): 1.7 min (3,000 k-points) and 2.9 min (19×19×19 k-mesh) on 16 vCPUs (AMD EPYC).", "r²SCAN single point (6 atoms, 1,440 k-points, spin-polarised): 61 s on 16 vCPUs (AMD EPYC).", "Together these used 89 vCPU-minutes."]}}